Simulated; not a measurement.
{"formula": "Zr6MnBi2", "space_group": "P-62m", "property": "plasma frequency and Fermi velocity", "method": {"name": "r²SCAN", "program": "The DFT code and BoltzTraP2 26.3.1", "known_error": "In our tests on 28 metals, its plasma frequencies missed the measured ones by 13% in the median and were mostly too high, most of all in the magnets Fe and FeSn, at 1.7 and 2.6 times the measured."}, "notes": ["BoltzTraP2 interpolated the bands from 243 irreducible k-points. The sums over the Fermi surface are at 300 K, without spin–orbit coupling. The plasma frequency is Drude's, unscreened. All electrons are taken to have one mean free path λ, which isn't calculated. Correlations that make electrons heavier are left out.", "These are the figures of the magnetic order that is given, and can change much with that order.", "The remaining notes are on the crystal's structure and ground state.", "r²SCAN can give a metal moments that are too large, or that the real one lacks, and can choose the wrong order."], "values": {"plasma_frequency_eV": 1.96, "rms_fermi_velocity_1e5_m_per_s": 2.5, "resistivity_times_mean_free_path_1e-16_ohm_m2": 34.6, "lowest_plasma_frequency_eV": 1.03, "highest_plasma_frequency_eV": 3.06, "resistivity_times_mean_free_path_along_best_axis_1e-16_ohm_m2": 14.5, "resistivity_times_mean_free_path_along_worst_axis_1e-16_ohm_m2": 115}, "structure": {"cell": {"a": 7.86, "c": 3.814}, "sites": [["Zr", "3f", 0.3935, 0, 0], ["Zr", "3g", 0.7616, 0, 0.5], ["Mn", "1a", 0, 0, 0], ["Bi", "2d", "1/3", "2/3", 0.5]], "relaxed_in": "r²SCAN", "starting_structure": "a calculated one from the Materials Project"}, "ground_state": {"method": "r²SCAN", "program": "dft", "energy_above_hull_meV_per_atom": 0, "magnetic_order": "antiferromagnetic"}, "notes_on_the_results": {"notes": ["The plasma frequency is 1.03 eV in the ab plane and 3.06 along c, with a root mean square of 1.96. On their own k-mesh, these sums have 0.53 states per eV and atom at the Fermi level.", "The resistivity times λ is 115 × 10⁻¹⁶ Ω m² in the ab plane and 14.5 along c, with a harmonic mean of 34.6."]}, "run_times": {"this_property": ["r²SCAN single point with band energies, 5 runs (18 atoms, 312 k-points, spin-polarised): from 89 s (bands at 42 k-points) to 4.7 min (bands at 320 k-points) on 16 vCPUs (AMD EPYC), summing to 15 min.", "BoltzTraP2, band interpolation and Boltzmann transport, 3 runs (18 atoms, 22 bands): from 3 s (42 irreducible k-points) to 5 s (243 irreducible k-points) on 4 vCPUs (AMD EPYC), summing to 13 s.", "Together these used 4.1 vCPU-hours."]}}